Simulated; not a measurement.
{"formula": "Ba2NdInS5", "space_group": "Cmc2_1", "property": "orbital make-up of the electronic states", "method": {"name": "r²SCAN+rVV10, with Löwdin's projections of the states", "program": "our DFT code", "known_error": "In our tests on 61 crystals, our DFT code and VASP agreed within 0.05 eV on a centre and 1 point on a share nine times in ten, but another choice of orbitals often changes a share by 10 to 60% of itself, and typically moves a centre by 0.1 eV, or by 0.3 for an early metal's d and 0.7 for a metal's p."}, "notes": ["Our DFT code projects the states on free atoms' orbitals, made orthogonal by Löwdin's method, and our own script averages over energy, so counts and shares are approximate.", "A shell's centre is the mean energy of the middle 80% of its filled states, over all its element's atoms, and its marks are the means around their 10% and 90% points. Its count includes its share of the bonds, so a formally empty shell has one too.", "Energies are from the valence-band top, and states are counted down to −17 eV. A shell may have gaps between its marks, so its centre is a mean and needn't be a level. Weight in a distant band can pull a mark far out, and the centre too.", "The shares of the highest filled and the lowest empty state are means over any states that are degenerate with them. Those within 0.3 eV can differ, since a flatter band nearby can outweigh that state.", "The rest of the states lies in shells that aren't named, such as most elements' outer s, or in no orbital, as between the atoms. Most metals' empty p shells aren't projected on, so their neighbours' counts and shares take in part of that weight.", "The empty d shell of Ba is projected on for the shares, and not for the counts.", "The d shells of Ba and Nd are wide enough to take in part of the neighbours' states, so their weight in the filled states can be too high.", "These states are calculated without spin–orbit coupling, which would split Ba 5p and In 5p.", "The remaining notes are on the crystal's structure and ground state.", "Nd is calculated as trivalent, with its 4f electrons held in the core, so their moment and levels are left out. Its PAW file is pslibrary's, regenerated with an added f projector that was set by agreement with VASP.", "The gap in r²SCAN+rVV10 is typically 20 to 30% too narrow, by our tests."], "structure": {"cell": {"a": 4.185, "b": 18.144, "c": 12.894}, "sites": [["Ba", "4a", 0, 0.1132, 0], ["Ba", "4a", 0, 0.1319, 0.3705], ["Nd", "4a", 0, 0.2127, 0.6659], ["In", "4a", 0, 0.4537, 0.2418], ["S", "4a", 0, 0.0476, 0.6348], ["S", "4a", 0, 0.2887, 0.0216], ["S", "4a", 0, 0.3188, 0.3139], ["S", "4a", 0, 0.3623, 0.6828], ["S", "4a", 0, 0.4939, 0.9134]], "relaxed_in": "r²SCAN+rVV10", "starting_structure": "a calculated one from the Alexandria database"}, "values": {"filled_shells": {"Ba 5p": {"electrons_per_atom": 6.0, "centre_eV": -11.63, "lower_mark_eV": -12.3, "upper_mark_eV": -10.4}, "Nd 5d": {"electrons_per_atom": 1.8, "centre_eV": null, "lower_mark_eV": null, "upper_mark_eV": -0.8}, "In 5s": {"electrons_per_atom": 0.9, "centre_eV": -5.99, "lower_mark_eV": -12.3, "upper_mark_eV": -3.8}, "In 5p": {"electrons_per_atom": 1.6, "centre_eV": null, "lower_mark_eV": null, "upper_mark_eV": -1.7}, "S 3p": {"electrons_per_atom": 5.0, "centre_eV": -1.41, "lower_mark_eV": -3.2, "upper_mark_eV": -0.5}}, "shares_within_0.3_eV_of_the_valence_band_top_percent": {"S 3p": 92, "Ba 5d": 3, "Nd 5d": 2, "the rest": 3}, "shares_within_0.3_eV_of_the_conduction_band_bottom_percent": {"In 5s": 38, "S 3p": 22, "In 5p": 9, "Ba 5d": 7, "Nd 5d": 6, "the rest": 18}, "shares_of_the_highest_filled_state_percent": {"S 3p": 95, "Ba 5d": 2, "Nd 5d": 1, "In 5p": 1, "the rest": 2}, "shares_of_the_lowest_empty_state_percent": {"In 5s": 40, "S 3p": 19, "In 5p": 9, "Ba 5d": 6, "Nd 5d": 2, "the rest": 23}}, "ground_state": {"method": "r²SCAN+rVV10", "program": "our DFT code", "energy_above_hull_meV_per_atom": 11, "magnetic_order_without_4f_moments": "none"}, "notes_on_the_results": {"notes": ["Part of Nd 5d lies far down, among the s bands, which pull its lower mark down to −11.0 eV, and can pull its centre too, which comes out at −2.70 eV, so neither is given as a value.", "Part of In 5p lies far down, among the s bands, which pull its lower mark down to −12.2 eV, and can pull its centre too, which comes out at −5.39 eV, so neither is given as a value.", "The highest energy at which Ba 5p holds most of the states is −11.38 eV, with no empty range between that and the next filled states."]}, "run_times": {"this_property": ["Our DFT code, r²SCAN+rVV10 single point with density of states, 2 runs (18 atoms, 108 k-points, 980-point k-mesh for the density of states): 2.9 to 4.7 min each on 16 vCPUs (Intel Xeon).", "Of these, the runs added for the analysis of the shells (methods run: r²SCAN+rVV10) used 46 vCPU-minutes.", "Of these, the runs added for the analysis of the band edges (methods run: r²SCAN+rVV10) used 75 vCPU-minutes.", "A calculation may also rest on runs that weren't added for it."]}}